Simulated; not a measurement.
{"formula": "CdZnTe2", "space_group": "P-4m2", "property": "lattice thermal conductivity", "of": {"temperature_K": 300}, "method": {"name": "the phonons' Boltzmann equation with three-phonon, four-phonon and isotope scattering, and wave-like tunnelling between branches, on forces from r²SCAN+rVV10", "program": "The DFT code, phono3py 4.13 and FourPhonon 1.3, with our own scripts for the force constants", "known_error": "In our test of r²SCAN near 300 K on 44 crystals that are bonded in three dimensions, it lay typically 13% above single crystals' measured values and 50% above polycrystals', and one in ten was off by a factor of 2."}, "notes": ["The conductivity is the ordered model's. Scattering by disorder is left out, so the disordered alloy's may be several times lower, above all where it mixes unlike masses.", "The conductivity is a mean over directions, for the perfect lattice as it is at 0 K, whether or not that survives to this temperature.", "The force constants were fitted to the forces in 128 randomly displaced supercells, with Born charges found by perturbation theory with r²SCAN.", "The strongest bonds set the cubic forces' share, which says little of a loosely held atom.", "The carriers' medians are weighted by the heat that each mode carries, and that of the free path needn't be the product of the other two. These medians follow whichever modes still carry the heat, so more scattering can raise them.", "Branches are counted from the lowest at each wavevector.", "The phonons' mesh has 3,757 wavevectors, and a listed mode's share of the heat is that of all its equivalent wavevectors together. The modes nearest Γ also stand for the longer waves that the mesh misses, so their shares, and those of the lowest frequencies, depend on the mesh. The four-phonon rates are sampled at random, so the lifetime and share of a mode that is scattered mostly that way can be far off.", "Tunnelling between branches is in the conductivity, and is left out of the shares of the heat and of the medians. Tunnelling isn't calculated again for any figure in grains, with one isotope or without four-phonon scattering.", "The grains' walls are taken to scatter every phonon.", "Wavevectors q are in the reciprocal axes of the conventional cell.", "The values leave out spin–orbit coupling.", "The remaining notes are on the crystal's structure and ground state.", "The gap in r²SCAN+rVV10 is typically 20 to 30% too narrow, by our tests.", "With spin–orbit coupling a gap in r²SCAN+rVV10 is usually too narrow, so it needn't be nearer the real one than the gap without."], "values": {"conductivity_W_per_m_K": 5.6, "conductivity_by_axis_W_per_m_K": {"a": 5.9, "b": 5.9, "c": 5.1}, "isotopically_pure_conductivity_W_per_m_K": 5.7, "conductivity_in_100_nm_grains_W_per_m_K": 3.0, "lattice_thermal_diffusivity_mm2_per_s": 4.4, "isochoric_heat_capacity_MJ_per_m3_K": 1.29, "heat_carriers": {"median_free_path_nm": 91, "median_speed_km_per_s": 1.7, "median_lifetime_ps": 57, "percent_of_heat_capacity_that_carries_half_the_heat": 1.5}, "frequency_below_which_heat_is_carried_cm-1": {"50%": 31, "90%": 72}, "percent_of_heat_by_frequency_cm-1": {"0 to 10": 6, "10 to 20": 17, "20 to 30": 25, "30 to 40": 21, "40 to 50": 10, "50 to 60": 7, "60 to 70": 4, "70 to 80": 3, "80 to 90": 2, "90 to 100": 2, "over 100": 4}, "percent_of_heat_by_branch": {"1": 25, "2": 27, "3": 25, "4": 7, "5": 13, "6": 2, "7 to 12": 1}, "modes_that_carry_the_most_heat": [{"branch": 3, "at": "q = (1/17, 0, 0)", "equivalent_wavevectors": 4, "frequency_cm-1": 16, "speed_km_per_s": 3.6, "lifetime_ps": 220, "percent_of_heat": 3.5}, {"branch": 3, "at": "q = (1/17, 0, 1/13)", "equivalent_wavevectors": 8, "frequency_cm-1": 23, "speed_km_per_s": 3.7, "lifetime_ps": 120, "percent_of_heat": 3.3}, {"branch": 3, "at": "q = (1/17, 1/17, 1/13)", "equivalent_wavevectors": 8, "frequency_cm-1": 26, "speed_km_per_s": 3.4, "lifetime_ps": 130, "percent_of_heat": 2.6}, {"branch": 3, "at": "q = (1/17, 1/17, 0)", "equivalent_wavevectors": 4, "frequency_cm-1": 21, "speed_km_per_s": 3.3, "lifetime_ps": 150, "percent_of_heat": 1.7}, {"branch": 3, "at": "q = (0, 0, 1/13)", "equivalent_wavevectors": 2, "frequency_cm-1": 13, "speed_km_per_s": 3.3, "lifetime_ps": 250, "percent_of_heat": 1.5}, {"branch": 3, "at": "q = (2/17, 1/17, 1/13)", "equivalent_wavevectors": 16, "frequency_cm-1": 37, "speed_km_per_s": 3.2, "lifetime_ps": 46, "percent_of_heat": 1.4}, {"branch": 2, "at": "q = (1/17, 0, 1/13)", "equivalent_wavevectors": 8, "frequency_cm-1": 10, "speed_km_per_s": 1.7, "lifetime_ps": 240, "percent_of_heat": 1.4}, {"branch": 2, "at": "q = (2/17, 1/17, 1/13)", "equivalent_wavevectors": 16, "frequency_cm-1": 19, "speed_km_per_s": 2.0, "lifetime_ps": 100, "percent_of_heat": 1.2}], "heat_capacity_weighted_anharmonic_linewidth_percent_of_frequency": 1.5, "cubic_forces_at_classical_thermal_displacements_percent_of_harmonic": 22, "four_phonon_percent_of_heat_carrying_phonons_scattering": 24, "tunnelling_percent_of_conductivity": 1}, "measured": ["Measured on Cd0.5Zn0.5Te (alloy, F-43m): thermal conductivity 2.473 W/(m K) (295 K, photopyroelectric diffusivity and effusivity)."], "structure": {"cell": {"a": 4.436, "c": 6.346}, "sites": [["Cd", "1a", 0, 0, 0], ["Zn", "1c", 0.5, 0.5, 0.5], ["Te", "2g", 0, 0.5, 0.2705]], "relaxed_in": "r²SCAN+rVV10", "starting_structure": "an ordered model of a disordered alloy, made by putting other elements into a structure from the Materials Project or the Crystallography Open Database and relaxing it with the learned potential PET-OMat"}, "ground_state": {"method": "r²SCAN+rVV10", "program": "dft", "energy_above_hull_meV_per_atom": 12, "magnetic_order": "none"}, "notes_on_the_results": {"notes": ["The conductivity would be 37% higher without four-phonon scattering, and 2% lower in the relaxation-time approximation.", "Our own correction for the longest sound waves, which phono3py's mesh samples poorly, gives 8% of the conductivity.", "A separate calculation of its harmonic spectrum, by frozen waves, found no imaginary mode at its own wavevectors.", "The remaining notes are on the crystal's structure and ground state.", "Another structure of this formula, one from the Materials Project in space group I-42d, lies 8 meV per atom below the crystal."]}, "run_times": {"this_property": ["Drawing of randomly displaced supercells: 1 s on 4 vCPUs (Intel Xeon).", "r²SCAN+rVV10 single point, 82 runs: from 7 s (32 atoms, 2×2×2 k-mesh) to 28 s (32 atoms, 3×3×3 k-mesh) on 16 vCPUs (AMD EPYC), summing to 15 min.", "r²SCAN+rVV10 single point, 50 runs: from 7 s (16 atoms, 2×2×2 k-mesh) to 42 s (20 atoms, 12 k-points) on 4 vCPUs, summing to 15 min.", "r²SCAN DFPT permittivity and Born charges with their ground state (4 atoms, 245 k-points, 700-point k-mesh for the density and further k-points of its own for the field's response): 1.7 min on 4 vCPUs (Intel Xeon Platinum 8375C).", "phono3py and FourPhonon, phonon Boltzmann transport with three-phonon scattering and randomly sampled four-phonon processes, after a fit of force constants to given forces (4 atoms, 3,757 three-phonon q-points): 2.1 min on 16 vCPUs (Intel Xeon).", "Together these used 5.6 vCPU-hours."]}}